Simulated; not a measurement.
{"formula": "Ce2GaAl5", "space_group": "Amm2", "property": "relaxed structure and formation energy", "method": {"name": "r²SCAN", "program": "dft", "known_error": "On alloys and other crystals with few anions or none in our tests, it missed measured formation enthalpies by 0.05 eV per atom and volumes by 1.5% on average. Its competing phases and elements may have used any of our builds. Put on one zero, their energies agreed within 0.13 meV per atom in nine of ten, but about one magnetic run in fifty ended in another state."}, "notes": ["A learned potential took the relaxation's first steps, and DFT finished it. No distortion of lower symmetry was looked for, except any that an order of spins or orbitals brings, so the crystal may be unstable against one.", "The hull is built from a list of measured and predicted phases of these elements, in the same method. Most of those were relaxed by a learned potential and then loosely by DFT, which in a few left the potential's cell as it was.", "The states at the Fermi level are averaged over about 0.1 eV.", "A label such as Ce1 counts that element's sites, in the structure's order.", "The formation energy is relative to fcc Ce, α-Ga and fcc Al.", "Our list of phases has no other structure of this formula, so none was compared.", "r²SCAN leaves the 4f electron of trivalent Ce at the Fermi level, which can make an insulator a metal. A partly filled 4f shell has several states in r²SCAN, and a calculation can end in one that is up to 0.1 eV per atom above the lowest.", "r²SCAN can give a metal moments that are too large, or that the real one lacks, and can choose the wrong order.", "The moment on Ce is the spin alone, without the orbital moment, which opposes the spin and is usually larger."], "caution": "Some of these results are doubtful; see the notes after them.", "values": {"formation_energy_eV_per_atom": -0.481, "energy_above_hull_meV_per_atom": 6, "cohesive_energy_eV_per_atom": 4.07, "band_gap_eV": 0.0, "states_at_fermi_level_per_eV_per_atom": 0.68, "unenhanced_sommerfeld_coefficient_mJ_per_K2_per_mol_of_atoms": 1.61, "density_g_per_cm3": 4.77, "volume_Å3_per_atom": 21.1, "magnetic_order": "antiferromagnetic", "kind_of_order_is_decided_in_this_method": false, "net_moment_μB_per_formula_unit": 0.0, "dimensions_of_bonding": 3, "is_polar": true, "nearest_neighbours_Å": {"Al–Al": 2.73, "Ga–Al": 2.74, "Ce–Al": 3.15, "Ce–Ga": 3.15}, "neighbours": {"Ce1": "10 Al at 3.15 to 3.29 Å and 2 Ga at 3.28 Å [distorted anticuboctahedron]", "Ce2": "2 Ga at 3.15 Å and 10 Al (4 at 3.17, 4 at 3.28 and 2 at 3.29 Å) [distorted anticuboctahedron]", "Ga": "6 Al (2 at 2.74 and 4 at 2.78 Å) and 4 Ce (2 at 3.15 and 2 at 3.28 Å)", "Al1": "6 Al (2 at 2.75 and 4 at 2.78 Å) and 4 Ce (2 at 3.15 and 2 at 3.28 Å)", "Al2": "5 Al (1 at 2.73, 2 at 2.76 and 2 at 2.78 Å), 1 Ga at 2.74 Å and 4 Ce (2 at 3.17, 1 at 3.28 and 1 at 3.29 Å)", "Al3": "4 Al (2 at 2.75 and 2 at 2.76 Å), 2 Ga at 2.78 Å and 4 Ce (2 at 3.16, 1 at 3.28 and 1 at 3.29 Å)"}, "lowest_mixture_of_other_formulas": [{"formula": "CeAl3", "space_group": "P6_3/mmc", "share_of_atoms": 0.75, "formation_energy_eV_per_atom": -0.45, "structure_is_from": "the Materials Project"}, {"formula": "CeGa2Al2", "space_group": "I4/mmm", "share_of_atoms": 0.156, "formation_energy_eV_per_atom": -0.511, "structure_is_from": "the Materials Project"}, {"formula": "CeGa2", "space_group": "I4_1/amd", "share_of_atoms": 0.094, "formation_energy_eV_per_atom": -0.733, "structure_is_by_analogy": true}], "energy_above_that_mixture_meV_per_atom": 6}, "structure": {"cell": {"a": 4.558, "b": 6.529, "c": 11.341}, "sites": [["Ce", "2a", 0, 0, 0], ["Ce", "2b", 0.5, 0, 0.3346], ["Ga", "2a", 0, 0, 0.5262], ["Al", "2b", 0.5, 0, 0.8084], ["Al", "4d", 0, 0.2093, 0.736], ["Al", "4e", 0.5, 0.2105, 0.5984]], "relaxed_in": "r²SCAN", "before_relaxation": {"source": "a calculated one from the Open Quantum Materials Database", "space_group": "Amm2", "cell": {"a": 4.583, "b": 6.62, "c": 11.538}, "sites": [["Ce", "2a", 0, 0, 0], ["Ce", "2b", 0.5, 0, 0.3359], ["Ga", "2a", 0, 0, 0.5269], ["Al", "2b", 0.5, 0, 0.8072], ["Al", "4d", 0, 0.2084, 0.7357], ["Al", "4e", 0.5, 0.2093, 0.5995]]}}, "notes_on_the_results": {"notes": ["The relaxed crystal is itself among the listed phases, one from OQMD.", "The magnetic order is undecided, since the lowest states are too close to rank with confidence.", "In its magnetic order, a distortion shifts atoms by up to 0.01 Å, which is averaged out in the structure that is given."]}, "run_times": {"relaxation_and_ground_state": ["The learned potential PET-MAD, first guess at the structure, which DFT may not use (8 atoms): 12 s on 4 vCPUs (Intel Xeon).", "r²SCAN single point, 5 runs (8 atoms, spin-polarised): from 2.1 min (192 k-points, light settings) to 3.8 min (256 k-points, light settings) on 4 vCPUs (Intel Xeon), summing to 13 min.", "r²SCAN single point, 8 runs (spin-polarised): from 64 s (16 atoms, 96 k-points, light settings) to 8.3 min (16 atoms, 128 k-points, light settings) on 16 vCPUs, summing to 31 min.", "r²SCAN relaxation, 4 runs (8 atoms, spin-polarised): from 98 s (252 k-points, 4 steps) to 3.5 min (576 k-points, 4 steps) on 16 vCPUs (Intel Xeon), summing to 11 min.", "r²SCAN single point (8 atoms, 192 k-points, light settings): 12 s on 4 vCPUs (Intel Xeon).", "r²SCAN single point, 8 runs (spin-polarised): from 24 s (16 atoms, 96 k-points, light settings) to 5.0 min (16 atoms, 336 k-points) on 16 vCPUs (Intel Xeon), summing to 15 min.", "r²SCAN relaxation, 4 runs (16 atoms, spin-polarised): from 1.7 min (120 k-points, 4 steps) to 4.8 min (120 k-points, 6 steps) on 16 vCPUs (Intel Xeon), summing to 15 min.", "r²SCAN single point with band energies (16 atoms, 336 k-points, bands at 394 k-points, spin-polarised): 5.1 min on 16 vCPUs (Intel Xeon).", "Together these used 21 vCPU-hours."]}}